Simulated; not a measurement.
{"formula": "Tl4Ce3ScS8", "space_group": "R-3m", "property": "relaxed structure and formation energy", "method": {"name": "r²SCAN+rVV10", "program": "our DFT code"}, "notes": ["A learned potential took the relaxation's first steps, and DFT finished it. No distortion of lower symmetry was looked for, except any that an order of spins or orbitals brings, so the crystal may be unstable against one.", "The values with spin–orbit coupling rest on a further run, with no atom moved and the spins started along c. All the others leave it out. In our tests on six compounds, our DFT code and VASP differed by 0.01 eV per atom on average in the coupling's effect on the formation energy.", "The hull is built from a list of measured and predicted phases of these elements, in the same method. Most of those were relaxed by a learned potential and then loosely by DFT, which in a few left the potential's cell as it was.", "In our tests the cohesive energies of 22 transition metals missed by 0.4 eV per atom on average, and a compound carries its elements' errors in proportion.", "Without spin–orbit coupling, which lowers free atoms of Tl, Pb, Bi and Po, the cohesive energy is too high.", "A label such as Tl1 counts that element's sites, in the structure's order.", "Our list of phases has no other structure of this formula, so none was compared.", "r²SCAN leaves the 4f electron of trivalent Ce at the Fermi level, which can make an insulator a metal. A partly filled 4f shell has several states in r²SCAN, and a calculation can end in one that is up to 0.1 eV per atom above the lowest.", "Beside the open 4f shell of trivalent Ce, Eu or Yb, the gap in r²SCAN+rVV10 usually opens at the 4f levels, and was 4 to 8 times too narrow in our tests on five oxides.", "r²SCAN+rVV10 can choose the wrong magnetic order, or give one to a crystal that really has none.", "The moment on Ce is the spin alone, without the orbital moment, which opposes the spin and is usually larger."], "caution": "Some of these results are doubtful; see the notes after them.", "structure": {"cell": {"a": 8.179, "c": 22.206}, "sites": [["Tl", "3a", 0, 0, 0], ["Tl", "9e", 0.5, 0, 0], ["Ce", "9d", 0.5, 0, 0.5], ["Sc", "3b", 0, 0, 0.5], ["S", "6c", 0, 0, 0.2366], ["S", "18h", 0.1563, 0.8437, 0.5664]], "relaxed_in": "r²SCAN+rVV10", "before_relaxation": {"source": "a calculated one from the Alexandria database", "space_group": "R-3m", "cell": {"a": 8.19, "c": 22.476}, "sites": [["Tl", "3a", 0, 0, 0], ["Tl", "9e", 0.5, 0, 0], ["Ce", "9d", 0.5, 0, 0.5], ["Sc", "3b", 0, 0, 0.5], ["S", "6c", 0, 0, 0.2348], ["S", "18h", 0.1578, 0.8422, 0.5649]]}}, "values": {"formation_energy_eV_per_atom": -1.636, "energy_above_hull_meV_per_atom": 24, "cohesive_energy_eV_per_atom": 4.84, "band_gap_eV": 0.64, "density_g_per_cm3": 5.96, "volume_Å3_per_atom": 26.8, "magnetic_order": "ferromagnetic", "kind_of_order_is_decided_in_this_method": false, "net_moment_μB_per_formula_unit": 3.0, "formation_energy_with_spin_orbit_eV_per_atom": -1.596, "band_gap_with_spin_orbit_eV": 0.56, "dimensions_of_bonding": 3, "is_polar": false, "nearest_neighbours_Å": {"Sc–S": 2.66, "Ce–S": 2.83, "Tl–S": 3.19}, "neighbours": {"Tl1": "6 S at 3.35 Å [TlS₆ octahedron, angles 81 to 99°]", "Tl2": "6 S at 3.19 Å [TlS₆ octahedron, angles 74 to 106°]", "Ce": "6 S (2 at 2.83 and 4 at 2.85 Å) [CeS₆ octahedron, angles 81 to 99°]", "Sc": "6 S at 2.66 Å [ScS₆ octahedron]", "S1": "3 Ce at 2.83 Å and 3 Tl at 3.19 Å", "S2": "1 Sc at 2.66 Å, 2 Ce at 2.85 Å and 3 Tl (2 at 3.19 and 1 at 3.35 Å)"}, "lowest_mixture_of_other_formulas": [{"formula": "TlCeS2", "space_group": "R-3m", "share_of_atoms": 0.75, "formation_energy_eV_per_atom": -1.677, "structure_is_by_analogy": true}, {"formula": "TlScS2", "space_group": "P6_3/mmc", "share_of_atoms": 0.25, "formation_energy_eV_per_atom": -1.608, "structure_is_from": "the Materials Project"}], "energy_above_that_mixture_meV_per_atom": 24}, "notes_on_the_results": {"notes": ["Another state ties with parallel spins, which are shown by convention.", "Through its 6 S, Tl1 shares edges with 6 Tl and 6 Ce, and corners with 6 Sc. Through its 6 S, Tl2 shares edges with 6 Tl, 4 Ce and 2 Sc, and corners with 6 Ce. Through its 6 S, Ce shares edges with 6 Tl, 4 Ce and 2 Sc, and corners with 6 Tl. Through its 6 S, Sc shares edges with 6 Tl and 6 Ce, and corners with 6 Tl.", "The formation energy is relative to hcp Tl, fcc Ce, hcp Sc (ferromagnetic in r²SCAN+rVV10, unlike the real metal; the moments lower that metal by about 40 meV per Sc atom) and orthorhombic S₈.", "The magnetic order is undecided, since the lowest states are too close to rank with confidence.", "Whether the band gap is direct is left open, since the calculated cell is nearly 4 copies of a smaller one, whose bands it folds together."], "on_the_method": {"known_error": "On compounds with a large volume per atom in our tests, it missed measured formation enthalpies by 0.06 eV per atom and volumes by 1.7% on average. Its competing phases and elements may have used any of our builds. Put on one zero, their energies agreed within 0.13 meV per atom in nine of ten, but about one magnetic run in fifty ended in another state."}}, "run_times": {"relaxation_and_ground_state": ["The learned potential PET-MAD, first guess at the structure, which DFT may not use (16 atoms): 7 s on 4 vCPUs (AMD EPYC).", "Our DFT code, r²SCAN+rVV10 single point, 3 runs (16 atoms, spin-polarised): from 78 s (3×3×3 k-mesh, light settings) to 3.0 min (25 k-points) on 4 vCPUs (Intel Xeon), summing to 5.8 min.", "Our DFT code, r²SCAN+rVV10 single point, 5 runs (spin-polarised): from 16 s (16 atoms, 3×3×3 k-mesh, light settings) to 2.6 min (32 atoms, 32 k-points, light settings) on 16 vCPUs, summing to 5.6 min.", "Our DFT code, r²SCAN+rVV10 relaxation, 4 runs (spin-polarised): from 52 s to 4.0 min (both of those: 16 atoms, 98 k-points, 2 steps) on 16 vCPUs, summing to 8.1 min.", "Our DFT code, r²SCAN+rVV10 single point (16 atoms, 3×3×3 k-mesh, light settings): 12 s on 4 vCPUs (Intel Xeon).", "Our DFT code, r²SCAN+rVV10 single point with band energies, 3 runs (16 atoms, spin-polarised): from 40 s (3×3×3 k-mesh, bands at 11 k-points) to 71 s (98 k-points, bands at 50 k-points) on 16 vCPUs (Intel Xeon), summing to 2.9 min.", "Our DFT code, r²SCAN+rVV10+SOC single point with band energies (16 atoms, 3×3×3 k-mesh, bands at 11 k-points): 4.0 min on 16 vCPUs (Intel Xeon).", "Together these used 5.9 vCPU-hours."]}}